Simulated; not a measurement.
{"formula": "Sc4Nb2Ga3N3", "space_group": "C2/c", "property": "orbital make-up of the electronic states", "method": {"name": "r²SCAN, with Löwdin's projections of the states", "program": "our DFT code", "known_error": "In our tests on 61 crystals, our DFT code and VASP agreed within 0.05 eV on a centre and 1 point on a share nine times in ten, but another choice of orbitals often changes a share by 10 to 60% of itself, and typically moves a centre by 0.1 eV, or by 0.3 for an early metal's d and 0.7 for a metal's p."}, "notes": ["Our DFT code projects the states on free atoms' orbitals, made orthogonal by Löwdin's method, and our own script averages over energy, so counts and shares are approximate.", "A shell's centre is the mean energy of the middle 80% of its filled states, over all its element's atoms, and its marks are the means around their 10% and 90% points. Its count includes its share of the bonds, so a formally empty shell has one too.", "What a shell has below the lowest energy that is counted, as in the 2s bands of N, O and F, is left out, so its count can be short.", "Energies are from the Fermi level, and states are counted down to −12 eV, or −17 for Ga 4s. A shell may have gaps between its marks, so its centre is a mean and needn't be a level. Weight in a distant band can pull a mark far out, and the centre too.", "Densities of states are of both spins, and are converged to about 5%, except beside narrow peaks and in dips. Those at the Fermi level are averaged over about 0.1 eV, so beside a steep edge they take in its tail.", "The rest of the states lies in shells that aren't named, such as most elements' outer s, or in no orbital, as between the atoms. Most metals' empty p shells aren't projected on, so their neighbours' counts and shares take in part of that weight.", "The d shell of Sc is wide enough to take in part of the neighbours' states, so its weight in the filled states and at the Fermi level can be too high."], "structure": {"cell": {"a": 9.592, "b": 5.572, "c": 13.912, "beta": 103.09}, "sites": [["Sc", "8f", 0.1136, 0.079, 0.0921], ["Sc", "8f", 0.2179, 0.086, 0.4079], ["Nb", "8f", 0.0575, 0.417, 0.9221], ["Ga", "4e", 0, 0.8677, 0.25], ["Ga", "8f", 0.143, 0.4378, 0.2494], ["N", "4c", 0.25, 0.25, 0], ["N", "8f", 0.0854, 0.2432, 0.4999]], "relaxed_in": "r²SCAN", "starting_structure": "a calculated one from the Open Quantum Materials Database"}, "values": {"filled_shells": {"Sc 3d": {"electrons_per_atom": 1.7, "centre_eV": -2.66, "lower_mark_eV": -5.6, "upper_mark_eV": -0.5}, "Nb 4d": {"electrons_per_atom": 3.8, "centre_eV": -2.84, "lower_mark_eV": -5.8, "upper_mark_eV": -0.6}, "Ga 4s": {"electrons_per_atom": 1.2, "centre_eV": -6.13, "lower_mark_eV": -8.7, "upper_mark_eV": -3.0}, "Ga 4p": {"electrons_per_atom": 2.3, "centre_eV": -2.44, "lower_mark_eV": -6.6, "upper_mark_eV": -0.9}, "N 2p": {"electrons_per_atom": 4.1, "centre_eV": -4.95, "lower_mark_eV": -5.9, "upper_mark_eV": -3.7}}, "states_at_the_fermi_level_per_eV_per_atom": 0.23, "mean_states_per_eV_per_atom_in_ranges_from_the_fermi_level": {"−1.5 to 0 eV": 0.47, "−0.3 to 0 eV": 0.28, "0 to 0.3 eV": 0.28, "0 to 1.5 eV": 0.41}, "shares_at_the_fermi_level_percent": {"Sc 3d": 38, "Nb 4d": 31, "Ga 4p": 20, "N 2p": 4, "Ga 4s": 2, "the rest": 4}, "states_at_the_fermi_level_per_eV_per_atom_of_its_element": {"Sc 3d": 0.26, "Nb 4d": 0.43, "Ga 4s": 0.022, "Ga 4p": 0.18, "N 2p": 0.04}}, "ground_state": {"method": "r²SCAN", "program": "our DFT code", "energy_above_hull_meV_per_atom": 123, "magnetic_order": "none"}, "notes_on_the_results": {"notes": ["Within 1.5 eV of the Fermi level the density of states, per eV and atom and averaged over about 0.1 eV, is highest (1.09) at −1.35 eV. It stays above half of that from −2.03 to −1.18 eV, which reaches beyond those 1.5 eV. Within 1.5 eV of the Fermi level it is lowest (0.23) at +0.05 eV."]}, "run_times": {"this_property": ["Our DFT code, r²SCAN single point with density of states (24 atoms, 192 k-points, 980-point k-mesh for the density of states): 3.4 min on 16 vCPUs (Intel Xeon)."]}}